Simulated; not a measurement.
{"formula": "YMnAl5", "space_group": "P4/mmm", "property": "magnetic moments under pressure", "method": {"name": "r²SCAN, from cells of slightly less and more volume with the shape and atoms relaxed, at 0 K", "program": "dft", "known_error": "In our tests of r²SCAN on three strongly magnetic metals, the net moment's fall with pressure was within 12% of the measured one in two of them, but three times too small in YFe₂, and in 29 crystals whose d ln m/d ln V was 1 or more, another meta-GGA found no magnetic order in half, and typically differed by a factor of two in the rest."}, "notes": ["The remaining notes are on the crystal's structure and ground state.", "r²SCAN can give a metal moments that are too large, or that the real one lacks, and can choose the wrong order."], "structure": {"cell": {"a": 4.298, "c": 6.886}, "sites": [["Y", "1a", 0, 0, 0], ["Mn", "1b", 0, 0, 0.5], ["Al", "1c", 0.5, 0.5, 0], ["Al", "4i", 0, 0.5, 0.307]], "relaxed_in": "r²SCAN", "starting_structure": "a calculated one from the Alexandria database"}, "values": {"log_moment_slope_with_log_volume": 1.3, "hydrostatic_bulk_modulus_GPa": 80.0}, "ground_state": {"method": "r²SCAN", "program": "dft", "energy_above_hull_meV_per_atom": 70, "magnetic_order": "antiferromagnetic"}, "notes_on_the_results": {"notes": ["With 2% less and more volume (steps of 0.02 in ln V), and the shape and atoms relaxed, in the same magnetic order, the pressure changes by +1.67 and −1.53 GPa, which is a bulk modulus of 80.0 GPa. Each 1% of volume changes a by 0.37% and c by 0.26%.", "The integral of the spin density's size, which is 0.54 μB per atom, changes by −2.65% when squeezed and by +2.54% when stretched, so d ln m/d ln V is 1.30."]}, "run_times": {"this_property": ["r²SCAN relaxation in a fixed cell, 5 runs (14 atoms, 320 k-points, spin-polarised): from 9 s (1 step) to 26 s (2 steps) on 16 vCPUs (Intel Xeon), summing to 77 s."]}}